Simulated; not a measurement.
{"formula": "LaCuZnSi2", "space_group": "I-4m2", "property": "optical response and colour of a metal", "method": {"name": "r²SCAN", "program": "dft", "known_error": "In our tests on 21 metals, its reflectance near 633 nm missed the measured one by 4 percentage points in the median, but by 19 to 28 in copper, TiN and AuAl₂, and in an earlier test by 38 in VN."}, "notes": ["The spectrum is that of independent particles, without local fields or spin–orbit coupling. The free electrons' damping isn't calculated, but taken as 0.1 eV. The transitions between bands are smeared by 0.1 eV, and their lifetimes, which would smooth peaks and dips, are left out.", "A reflectance is a flat surface's at normal incidence, and the colour is that of its mirror reflection in daylight. They and ε are means over polarisations. The film is free-standing and has that mean ε, and the sunlight is AM1.5G. The sphere is far smaller than the wavelength, and a value for a range is a mean over photon energy. The dip is the lowest clear local minimum from 390 to 750 nm, and its place is only rough.", "r²SCAN puts the filled d bands of Cu too high, so any transitions from them begin too low, in a true metal by some tenths of an eV. r²SCAN misplaces the f levels of La, so the transitions from or to them are unreliable.", "The lowest plasmon is taken as the first energy at which ε₁ rises through zero with an ε₂ under 2, or under 5 if that zero is sharp. The strongest peak of energy loss can lie far higher. Over 8 eV ε₁ often grazes zero, so the plasmon can be many eV wide, and another zero could have counted. Its energy hasn't been tested against measurement."], "structure": {"cell": {"a": 4.207, "c": 9.998}, "sites": [["La", "2a", 0, 0, 0], ["Cu", "2c", 0, 0.5, 0.25], ["Zn", "2d", 0, 0.5, 0.75], ["Si", "4e", 0, 0, 0.3801]], "relaxed_in": "r²SCAN", "starting_structure": "a calculated one from the Alexandria database"}, "values": {"unscreened_plasma_energy_of_free_electrons_eV": 3.71, "least_unscreened_plasma_energy_over_polarisations_eV": 3.26, "polarisation_of_plasmon_and_onset": "across c", "lowest_plasmon_eV": 14.86, "interband_onset_eV": null, "reflectance_percent": {"450 nm": 54, "550 nm": 51, "633 nm": 51, "650 nm": 51}, "permittivity_at_633_nm": {"ε1": 5.5, "ε2": 21}, "dip_in_reflectance": {"wavelength_nm": 740, "reflectance_percent": 50}, "interband_ε2": {"0.5 eV": 32, "0.75 eV": 25, "1 eV": 29, "1.25 eV": 26, "1.5 eV": 22, "2 eV": 20, "3 eV": 17, "5 eV": 8.6}, "colour_CIELAB": {"L*": 77, "a*": 1, "b*": -2, "C*": 3}, "sunlight_absorbed_by_an_opaque_piece_percent": 46, "daylight_through_a_10_nm_film_percent": 21, "width_of_hyperbolic_range_eV": 0.0, "absorption_of_a_small_sphere_in_water_um2_per_um3": {"400 to 700 nm": 12, "700 to 1350 nm": 5.3}, "mean_interband_ε2_from_800_to_2500_nm": 26}, "ground_state": {"method": "r²SCAN", "program": "dft", "energy_above_hull_meV_per_atom": 0, "magnetic_order": "none"}, "notes_on_the_results": {"notes": ["The free electrons' plasma energy is 3.71 eV (3.9 across c and 3.3 along c). The plasmon is given for light polarised across c, where the crystal conducts best. That polarisation's ε₁ first rises through zero at 0.86 eV, but with an ε₂ of 29 that is too damped to count as a plasmon. The lowest zero that is sharp, or has little loss, is the plasmon at 14.86 eV.", "For light polarised across c, the ε₂ of the transitions between bands is already over 1 at 0.3 eV, the lowest energy that is looked at, so no onset is given. A clear window, in which it stays under 1 just above the plasmon, is looked for only where the plasmon lies under 5 eV.", "At 633 nm, depending on the polarisation, it reflects 49% across c and 56% along c, a contrast of 7 points.", "The absorption of a small sphere of it in water has no strong, clear peak between 0.5 and 5 eV, but rises to 60 μm² per μm³ by 5 eV. The sphere's plasmon needs ε₁ near −3.5 and a small ε₂.", "From 2.53 eV to 2.95 eV, ε₁ is negative for one polarisation and positive for another, and that is the widest of several such stretches. But to count as hyperbolic it has to be larger in size than ε₂ in both, and no such range is 0.05 eV wide. Within that stretch it comes nearest at 2.67 eV, where ε is 2.0 + 22i across c and −1.6 + 19i along c."]}, "run_times": {"this_property": ["r²SCAN single point with independent-particle optics (5 atoms, 600 k-points, 65 bands, k·p interpolation between the k-points): 41 s on 4 vCPUs (AMD EPYC)."]}}